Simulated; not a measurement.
{"formula": "CsAuO2", "space_group": "Cmcm", "property": "relaxed structure and formation energy", "method": {"name": "r²SCAN", "program": "our DFT code", "known_error": "On oxides and halides in our tests, it missed measured formation enthalpies by 0.07 eV per atom and volumes by 1% on average. Its competing phases and elements may have used any of our builds. Put on one zero, their energies agreed within 0.13 meV per atom in nine of ten, but about one magnetic run in fifty ended in another state."}, "notes": ["A learned potential took the relaxation's first steps, and DFT finished it. No distortion of lower symmetry was looked for, except any that an order of spins or orbitals brings, so the crystal may be unstable against one.", "The values with spin–orbit coupling rest on a further run, with no atom moved. All the others leave it out. In our tests on six compounds, our DFT code and VASP differed by 0.01 eV per atom on average in the coupling's effect on the formation energy.", "The hull is built from a list of measured and predicted phases of these elements, in the same method. Most of those were relaxed by a learned potential and then loosely by DFT, which in a few left the potential's cell as it was.", "In our tests the cohesive energies of 22 transition metals missed by 0.4 eV per atom on average, and a compound carries its elements' errors in proportion.", "The formation energy is relative to bcc Cs, fcc Au and O₂ molecules.", "The relaxed crystal is itself among the listed phases, one from the Materials Project.", "In our tests on compounds of Rh, Ir, Pd, Pt or Au with oxygen or a halogen, the gap in r²SCAN was typically 30 to 50% narrower than HSE06's, which may itself be too wide."], "structure": {"cell": {"a": 5.172, "b": 12.608, "c": 6.054}, "sites": [["Cs", "4c", 0, 0.1932, 0.25], ["Au", "4c", 0, 0.4978, 0.25], ["O", "8f", 0, 0.3953, 0.5044]], "relaxed_in": "r²SCAN", "before_relaxation": {"source": "a calculated one from the Materials Project", "space_group": "Cmcm", "cell": {"a": 5.229, "b": 12.527, "c": 6.066}, "sites": [["Cs", "4c", 0, 0.1913, 0.25], ["Au", "4c", 0, 0.4976, 0.25], ["O", "8f", 0, 0.3942, 0.5046]]}}, "values": {"formation_energy_eV_per_atom": -0.898, "energy_above_hull_meV_per_atom": 0, "cohesive_energy_eV_per_atom": 3.34, "band_gap_eV": 2.0, "gap_is_direct": false, "least_direct_gap_eV": 2.25, "density_g_per_cm3": 6.09, "volume_Å3_per_atom": 24.67, "magnetic_order": "none", "formation_energy_with_spin_orbit_eV_per_atom": -0.924, "band_gap_with_spin_orbit_eV": 2.02, "least_direct_gap_with_spin_orbit_eV": 2.27, "dimensions_of_bonding": 3, "is_polar": false, "nearest_neighbours_Å": {"Au–O": 2.01, "Cs–O": 2.98}, "neighbours": {"Cs": "6 O (2 at 2.98 and 4 at 3.18 Å)", "Au": "4 O at 2.01 Å [AuO₄ square, angles 82 to 100°]", "O": "2 Au at 2.01 Å (98° apart) and 3 Cs (1 at 2.98 and 2 at 3.18 Å)"}, "shortest_distances_of_other_pairs_Å": {"Au–Au": 3.03, "Cs–Au": 3.57}, "lowest_mixture_of_other_formulas": [{"formula": "Cs3Au2O4", "space_group": "C2", "share_of_atoms": 0.562, "formation_energy_eV_per_atom": -0.986, "structure_is_by_analogy": true}, {"formula": "CsAu2O4", "space_group": "I4_1/a", "share_of_atoms": 0.438, "formation_energy_eV_per_atom": -0.552, "structure_is_from": "Alexandria"}], "energy_above_that_mixture_meV_per_atom": -102}, "notes_on_the_results": {"notes": ["Through its 4 O, Au shares edges with 2 Au. That count leaves out Cs.", "Learned potentials relaxed some other structures of this formula and put them higher, and DFT didn't calculate them. The nearest is in space group C2/m, and is estimated to lie about 115 meV per atom higher.", "No moments survive from a start with parallel spins.", "The band gap is indirect, from a point near k = (0.44, 0, 0) to a point near k = (0, 0.99, 0.43). The least direct gap lies at a point near k = (0.42, 0, 0). Here k is in the reciprocal axes of the conventional cell."]}, "run_times": {"relaxation_and_ground_state": ["Our DFT code, r²SCAN single point, 3 runs (8 atoms): from 7 s (36 k-points) to 14 s (48 k-points, spin-polarised) on 4 vCPUs (Intel Xeon), summing to 31 s.", "Our DFT code, r²SCAN relaxation (8 atoms, 48 k-points, 5 steps): 12 s on 4 vCPUs (Intel Xeon).", "Our DFT code, r²SCAN single point with band energies, 4 runs (8 atoms, 48 k-points): from 8 s (bands at 10 k-points) to 11 s (bands at 42 k-points) on 4 vCPUs (Intel Xeon), summing to 40 s.", "Our DFT code, r²SCAN+SOC single point with band energies (8 atoms, 36 k-points, bands at 13 k-points): 16 s on 4 vCPUs (Intel Xeon).", "Together these used 6.6 vCPU-minutes."]}}